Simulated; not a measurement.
{"formula": "Ca2CuGe6", "space_group": "Amm2", "property": "electric field gradients and quadrupole couplings", "method": {"name": "r²SCAN", "program": "dft", "known_error": "In our tests on 74 crystals, 83 quadrupole couplings of various elements lay typically 10% from the measured ones, and within 25% four times in five, though small ones can be far off."}, "notes": ["The gradients are for atoms at rest. Vzz is the tensor's principal value of largest size. A coupling is the size of eQVzz/h, for the isotope's tabulated quadrupole moment Q (Stone, IAEA, INDC(NDS)-0833, 2021). A site's number counts its element's sites in the structure's order."], "caution": "Some of these results are doubtful; see the notes after them.", "structure": {"cell": {"a": 4.122, "b": 3.988, "c": 22.309}, "sites": [["Ca", "2a", 0, 0, 0], ["Ca", "2a", 0, 0, 0.333], ["Cu", "2b", 0.5, 0, 0.5557], ["Ge", "2a", 0, 0, 0.6144], ["Ge", "2a", 0, 0, 0.7253], ["Ge", "2b", 0.5, 0, 0.1156], ["Ge", "2b", 0.5, 0, 0.2264], ["Ge", "2b", 0.5, 0, 0.4494], ["Ge", "2b", 0.5, 0, 0.8836]], "relaxed_in": "r²SCAN", "starting_structure": "a calculated one from the Alexandria database"}, "values": {"sites": {"Ca1": {"Vzz_1e21_V_per_m2": -1.0, "asymmetry": 0.62, "isotope": "43Ca", "quadrupole_coupling_size_MHz": 0.991, "highest_NQR_line_MHz": 0.204}, "Ca2": {"Vzz_1e21_V_per_m2": 0.96, "asymmetry": 0.95, "isotope": "43Ca", "quadrupole_coupling_size_MHz": 0.945, "highest_NQR_line_MHz": 0.183}, "Cu": {"Vzz_1e21_V_per_m2": -3.16, "asymmetry": 0.09, "Vzz_axis": "along c (towards a neighbouring Ge)", "isotope": "63Cu", "quadrupole_coupling_size_MHz": 16.8, "highest_NQR_line_MHz": 8.4}, "Ge1": {"Vzz_1e21_V_per_m2": -9.51, "asymmetry": 0.61, "isotope": "73Ge", "quadrupole_coupling_size_MHz": 45.1, "highest_NQR_line_MHz": 7.29}, "Ge2": {"Vzz_1e21_V_per_m2": -7.7, "asymmetry": 0.36, "isotope": "73Ge", "quadrupole_coupling_size_MHz": 36.5, "highest_NQR_line_MHz": 6.02}, "Ge3": {"Vzz_1e21_V_per_m2": 9.72, "asymmetry": 0.93, "isotope": "73Ge", "quadrupole_coupling_size_MHz": 46.1, "highest_NQR_line_MHz": 7.1}, "Ge4": {"Vzz_1e21_V_per_m2": -7.37, "asymmetry": 0.61, "isotope": "73Ge", "quadrupole_coupling_size_MHz": 34.9, "highest_NQR_line_MHz": 5.65}, "Ge5": {"Vzz_1e21_V_per_m2": 3.54, "asymmetry": 0.17, "isotope": "73Ge", "quadrupole_coupling_size_MHz": 16.8, "highest_NQR_line_MHz": 2.79}, "Ge6": {"Vzz_1e21_V_per_m2": 5.78, "asymmetry": 0.75, "isotope": "73Ge", "quadrupole_coupling_size_MHz": 27.4, "highest_NQR_line_MHz": 4.35}}}, "ground_state": {"method": "r²SCAN", "program": "dft", "energy_above_hull_meV_per_atom": 113, "magnetic_order": "none"}, "notes_on_the_results": {"notes": ["By Löwdin's projections, Cu's d orbitals hold 9.68 electrons, and dxy + dx²−y² − (dxz + dyz)/2 − dz² is −0.02, with z along the axis of Vzz. These counts move charge from anions to cations, so they compare only between sites with like neighbours, and to about 0.03 electron. A positive imbalance makes Vzz more positive, but uneven p orbitals, which aren't counted, often outweigh it.", "At Ca1, Ca2, Ge1, Ge2, Ge3, Ge4, Ge5 and Ge6, a coarser mesh of k-points may change the gradient by up to a quarter, or by 0.04 × 10²¹ V/m² where it is small.", "Where the asymmetry is near 1, Vzz's sign and axis say little."]}, "run_times": {"this_property": ["r²SCAN single point with electric field gradients, 2 runs (9 atoms): 16 s (1,404 k-points) and 37 s (2,340 k-points) on 16 vCPUs (AMD EPYC).", "r²SCAN single point (9 atoms, 560 k-points): 51 s on 4 vCPUs (AMD EPYC).", "Together these used 18 vCPU-minutes."]}}